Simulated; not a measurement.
{"formula": "CoTeSe2", "space_group": "P2_1/m", "property": "plasma frequency and Fermi velocity", "method": {"name": "r²SCAN+rVV10", "program": "The DFT code and BoltzTraP2 26.3.1", "known_error": "In our tests on 28 metals, its plasma frequencies missed the measured ones by 13% in the median and were mostly too high, most of all in the magnets Fe and FeSn, at 1.7 and 2.6 times the measured."}, "notes": ["BoltzTraP2 interpolated the bands from 595 irreducible k-points. The sums over the Fermi surface are at 300 K, without spin–orbit coupling. The plasma frequency is Drude's, unscreened. All electrons are taken to have one mean free path λ, which isn't calculated. Correlations that make electrons heavier are left out."], "values": {"plasma_frequency_eV": 2.45, "rms_fermi_velocity_1e5_m_per_s": 3.26, "resistivity_times_mean_free_path_1e-16_ohm_m2": 28.2, "lowest_plasma_frequency_eV": 1.47, "highest_plasma_frequency_eV": 3.63, "resistivity_times_mean_free_path_along_best_axis_1e-16_ohm_m2": 13.6, "resistivity_times_mean_free_path_along_worst_axis_1e-16_ohm_m2": 70.8}, "structure": {"cell": {"a": 5.817, "b": 3.625, "c": 8.685, "beta": 97.08}, "sites": [["Co", "2e", 0.238, 0.25, 0.0088], ["Te", "2e", 0.3583, 0.25, 0.564], ["Se", "2e", 0.6217, 0.25, 0.1324], ["Se", "2e", 0.8854, 0.25, 0.8454]], "relaxed_in": "r²SCAN+rVV10", "starting_structure": "a calculated one from the Alexandria database"}, "ground_state": {"method": "r²SCAN+rVV10", "program": "dft", "energy_above_hull_meV_per_atom": 125, "magnetic_order": "none"}, "notes_on_the_results": {"notes": ["The plasma frequency is 3.63 eV along b, 1.63 at 5° from [10−1] and 1.47 at 17° from [101], with a root mean square of 2.45. On their own k-mesh, these sums have 0.49 states per eV and atom at the Fermi level.", "The resistivity times λ is 13.6 × 10⁻¹⁶ Ω m² along b, 53.7 at 10° from [10−1] and 70.8 at 13° from [101], with a harmonic mean of 28.2.", "The remaining notes are on the crystal's structure and ground state.", "The crystal's relaxation began in space group P-1 with 8 atoms in the primitive cell, and ended within 0.03 Å of the higher symmetry of space group P2_1/m."]}, "run_times": {"this_property": ["r²SCAN+rVV10 single point with band energies, 3 runs (8 atoms, 252 k-points): from 13 s (bands at 320 k-points) to 23 s (bands at 595 k-points) on 16 vCPUs (AMD EPYC), summing to 52 s.", "BoltzTraP2, band interpolation and Boltzmann transport, 2 runs (8 atoms, 5 bands): 2 s (196 irreducible k-points) and 3 s (595 irreducible k-points) on 4 vCPUs (Intel Xeon).", "Together these used 14 vCPU-minutes."]}}